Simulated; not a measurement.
{"formula": "LaY2ScTe4", "space_group": "P2/m", "property": "orbital make-up of the electronic states", "method": {"name": "r²SCAN+rVV10, with Löwdin's projections of the states", "program": "our DFT code", "known_error": "In our tests on 61 crystals, our DFT code and VASP agreed within 0.05 eV on a centre and 1 point on a share nine times in ten, but another choice of orbitals often changes a share by 10 to 60% of itself, and typically moves a centre by 0.1 eV, or by 0.3 for an early metal's d and 0.7 for a metal's p."}, "notes": ["Our DFT code projects the states on free atoms' orbitals, made orthogonal by Löwdin's method, and our own script averages over energy, so counts and shares are approximate.", "A shell's centre is the mean energy of the middle 80% of its filled states, over all its element's atoms, and its marks are the means around their 10% and 90% points. Its count includes its share of the bonds, so a formally empty shell has one too.", "Energies are from the Fermi level, and states are counted down to −12 eV, or −17 for La 5d, Y 4d, Sc 3d, Te 5s and Te 5p. A shell may have gaps between its marks, so its centre is a mean and needn't be a level. Weight in a distant band can pull a mark far out, and the centre too.", "Densities of states are of both spins, and are converged to about 5%, except beside narrow peaks and in dips. Those at the Fermi level are averaged over about 0.1 eV, so beside a steep edge they take in its tail.", "The rest of the states lies in shells that aren't named, such as most elements' outer s, or in no orbital, as between the atoms. Most metals' empty p shells aren't projected on, so their neighbours' counts and shares take in part of that weight.", "The d shells of La, Y and Sc are wide enough to take in part of the neighbours' states, so their weight in the filled states and at the Fermi level can be too high.", "The f shell of La is empty in the free atom, so its count is mixed in from other states, and its weight in the filled states and at the Fermi level depends much on the projection.", "These states are calculated without spin–orbit coupling, which would split Te 5p."], "values": {"filled_shells": {"La 5d": {"electrons_per_atom": 2.4, "centre_eV": null, "lower_mark_eV": null, "upper_mark_eV": -0.3}, "La 4f": {"electrons_per_atom": 0.2, "centre_eV": -2.04, "lower_mark_eV": -4.6, "upper_mark_eV": -0.1}, "Y 4d": {"electrons_per_atom": 2.2, "centre_eV": null, "lower_mark_eV": null, "upper_mark_eV": -0.3}, "Sc 3d": {"electrons_per_atom": 2.0, "centre_eV": -2.39, "lower_mark_eV": -6.6, "upper_mark_eV": -0.1}, "Te 5s": {"electrons_per_atom": 1.6, "centre_eV": -12.76, "lower_mark_eV": -13.1, "upper_mark_eV": -12.5}, "Te 5p": {"electrons_per_atom": 4.5, "centre_eV": -4.48, "lower_mark_eV": -5.7, "upper_mark_eV": -3.5}}, "states_at_the_fermi_level_per_eV_per_atom": 0.66, "mean_states_per_eV_per_atom_in_ranges_from_the_fermi_level": {"−1.5 to 0 eV": 0.32, "−0.3 to 0 eV": 0.57, "0 to 0.3 eV": 0.78, "0 to 1.5 eV": 1.41}, "shares_at_the_fermi_level_percent": {"Y 4d": 34, "Sc 3d": 32, "La 5d": 16, "Te 5p": 6, "La 4f": 5, "Te 5s": 1, "the rest": 8}, "states_at_the_fermi_level_per_eV_per_atom_of_its_element": {"La 5d": 0.83, "La 4f": 0.24, "Y 4d": 0.89, "Sc 3d": 1.66, "Te 5s": 0.008, "Te 5p": 0.076}}, "structure": {"cell": {"a": 7.537, "b": 4.347, "c": 7.584, "beta": 109.3}, "sites": [["La", "1a", 0, 0, 0], ["Y", "1e", 0.5, 0.5, 0], ["Y", "1g", 0.5, 0, 0.5], ["Sc", "1f", 0, 0.5, 0.5], ["Te", "2m", 0.2461, 0, 0.7353], ["Te", "2n", 0.2562, 0.5, 0.2658]], "relaxed_in": "r²SCAN+rVV10", "starting_structure": "a calculated one from the Alexandria database"}, "ground_state": {"method": "r²SCAN+rVV10", "program": "our DFT code", "energy_above_hull_meV_per_atom": 68, "magnetic_order": "none"}, "notes_on_the_results": {"notes": ["Part of La 5d lies far down, among the s bands, which pull its lower mark down to −9.5 eV, and can pull its centre too, which comes out at −3.45 eV, so neither is given as a value.", "Part of Y 4d lies far down, among the s bands, which pull its lower mark down to −9.2 eV, and can pull its centre too, which comes out at −3.32 eV, so neither is given as a value.", "Within 1.5 eV of the Fermi level the density of states, per eV and atom and averaged over about 0.1 eV, is highest (2.64) at the upper end of that range. Within 1.5 eV of the Fermi level it is lowest (0.090) at the lower end of that range."]}, "run_times": {"this_property": ["Our DFT code, r²SCAN+rVV10 single point with density of states (8 atoms, 200 k-points, 1,215-point k-mesh for the density of states): 46 s on 16 vCPUs (Intel Xeon)."]}}